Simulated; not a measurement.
{"material": "amorphous SiO₂/largely crystalline HfO₂ with an oxide layer of 75% Al and 25% Po", "family": "dipole layers between amorphous silica and largely crystalline hafnia", "design": {"dopant": "Po", "codopant": "Al", "share": 75}, "added_cations_1e14_per_cm2": {"Al": 5.44, "Po": 1.81}, "method": "Learned potentials made this structure. NEP89 quenched the two films, and PET-MAD relaxed them, and then, with every mass set to 25 u, melted the middle of the stack at 5000 K, held it at 3200 K for 4.5 ps, cooled it to 1400 K in 9 ps and then to 100 K, and relaxed it. r²SCAN at 500 eV (PAW, Γ point, dipole correction) then relaxed it for up to 12 steps, towards 0.12 eV/Å. Atoms tagged 0 stayed where the potentials put them, and those tagged 2 moved as one body. The undoped stacks' and crystalline oxides' values were calculated beforehand in the DFT code, with the same PAW files. A threshold shift is the vacuum step of a blank, which is the same stack with a layer of HfO₂, less this stack's.", "check_against_measurements": "This method missed its check: for six elements, differences between mean shifts were 0.32 V off, where 0.25 was allowed and predicting no change gives 0.44. That supports a large change's direction, and not its size. The other quantities are unchecked. Measured with Al alone, in other stacks: +40 mV for each 10¹⁴/cm² (Suarez-Segovia et al., IEEE Electron Device Letters), and +0.12 V for 0.56 nm of its oxide (Zheng et al., IEEE Transactions on Electron Devices, 2022). No measured shift was compared for Po.", "limits": "There is no silicon channel, gate metal or fixed charge, and the layer was put at the interface by hand. The potentials have no explicit long-range electrostatics. PET-MAD's energies favour large dipoles more than r²SCAN's do, so it probably exaggerates differences between layers. The slab's free faces can set its gap. The melt's height is fixed by an assumed volume for each oxide, which the added thickness mostly repeats.", "note": "This is one small glass. Its step scatters from glass to glass by 0.6 to 1.2 V, depending on the layer, so only the mean of many is a prediction. A state's shares are as the DFT code divides it among the atoms, and another division would give other shares.", "zero_of_the_shifts": "The blank only adds HfO₂ to HfO₂, which should shift nothing, yet its vacuum step lies 0.26 ± 0.05 V from that of the stack with no layer, for an unknown cause. So the zero of these shifts is unsure by about that much, and those from the blank were mostly more negative than the measured ones.", "threshold_shift_of_all_cells_V": {"mean": -0.368, "standard_error": 0.079, "cells": 126, "mean_from_the_stack_with_no_layer": -0.106}, "r2SCAN": {"vacuum_step_hafnia_less_silica_eV": -1.616, "slab_gap_eV": 3.882, "highest_filled_state_shares": {"O": 0.95, "Si": 0.01, "Hf": 0.01, "Al": 0.02, "Po": 0.01}, "lowest_empty_state_shares": {"O": 0.47, "Si": 0.01, "Hf": 0.15, "Al": 0.02, "Po": 0.35}, "threshold_shift_V": 0.339, "largest_force_left_eV_per_angstrom": 0.09, "dopants": {"Al": {"effective_coordination_number": 4.04, "oxygen_bond_angstrom": 1.798, "share_of_its_oxygens_on_Si": 0.22, "share_of_its_oxygens_on_Hf": 0.7}, "Po": {"effective_coordination_number": 3.92, "oxygen_bond_angstrom": 2.107, "share_of_its_oxygens_on_Si": 0.0, "share_of_its_oxygens_on_Hf": 0.75}}, "Si_O_Si_bridges": 44, "oxygens_on_one_Si": 8, "O_O_bonds": 0}, "structure_from_the_learned_potentials": {"cell_angstrom": [10.5, 10.5, 29.0], "elements": "O O O O O O Si O Si Si Si O O O O O Si Si Si O O O O O O Si Si Si O O O Si O O O O Si O O O O Si O O O O Si Si O O Si Si O O Si O O O O O Si Si Si Si O O O Si O O O Si O O Hf O O Hf Hf Hf O O O Hf O O O O Hf O O O Hf O O Hf O O O O Hf O Hf O O Hf O O O O O O Hf Hf Hf O Hf Hf O O O Hf Hf O Hf O O O Hf O Hf O O O O O O O O Hf Hf O O Hf O O O Al O Po O O Al Po Al O O Al O O Al Al O O O", "tags": "010001100100101110101101100111011110100001101111011100001100000110101010222211121121122122122121222111221222211122111111122211121211212121222211111111111111111111111", "positions_angstrom": [[2.609, 7.785, 8.37], [7.997, 4.992, 11.739], [5.663, 5.964, 8.587], [4.306, 8.141, 6.421], [8.296, 1.01, 6.258], [7.542, 7.781, 12.107], [9.4, 0.867, 12.27], [8.242, 5.737, 7.582], [5.286, 4.387, 8.52], [8.502, 3.535, 11.134], [10.488, 8.053, 6.535], [6.395, 3.799, 7.511], [3.226, 4.299, 12.671], [2.153, 3.563, 5.801], [5.087, 3.875, 10.018], [1.473, 10.044, 9.046], [1.773, 4.874, 12.213], [8.825, 5.439, 6.095], [1.315, 8.43, 9.051], [3.838, 4.085, 7.858], [5.046, 1.246, 10.356], [10.035, 3.287, 15.462], [0.274, 1.742, 6.091], [7.263, 2.687, 10.541], [5.822, 9.37, 13.094], [6.728, 1.001, 6.588], [0.624, 3.317, 6.336], [5.78, 9.127, 14.732], [7.886, 6.813, 9.811], [10.143, 0.324, 10.928], [6.477, 1.127, 8.216], [5.786, 0.169, 9.389], [3.914, 2.587, 14.488], [6.606, 9.709, 10.436], [2.514, 10.36, 14.737], [6.797, 8.0, 7.606], [0.613, 3.574, 9.534], [1.538, 8.068, 6.018], [9.853, 0.628, 8.286], [2.889, 5.972, 6.346], [6.051, 10.086, 6.164], [0.763, 7.559, 12.004], [1.126, 2.054, 9.746], [4.785, 4.361, 5.442], [4.688, 7.928, 15.028], [1.464, 4.453, 10.631], [4.498, 3.698, 13.468], [0.394, 0.64, 9.525], [9.567, 6.902, 5.797], [9.554, 3.805, 9.943], [6.997, 9.324, 11.99], [8.329, 6.583, 11.344], [9.976, 4.324, 5.766], [4.895, 9.647, 8.486], [7.15, 6.618, 8.399], [6.222, 2.207, 5.604], [10.168, 0.755, 13.689], [1.202, 8.088, 10.568], [7.487, 4.775, 5.332], [0.604, 3.731, 7.89], [3.409, 4.463, 6.324], [5.507, 8.925, 7.168], [6.265, 3.812, 5.89], [5.682, 2.649, 10.862], [1.91, 6.474, 12.364], [0.049, 7.833, 8.187], [9.132, 2.486, 12.201], [2.859, 7.511, 6.786], [9.878, 6.74, 11.708], [9.984, 9.557, 6.186], [8.067, 10.466, 12.422], [9.77, 0.587, 6.679], [8.797, 3.412, 21.654], [1.804, 8.663, 21.66], [7.047, 10.077, 22.139], [3.547, 1.017, 23.668], [8.771, 7.055, 17.541], [3.658, 0.463, 18.279], [1.653, 3.058, 19.643], [5.299, 2.164, 23.242], [5.312, 9.68, 18.074], [1.958, 6.681, 18.263], [3.553, 8.708, 23.619], [6.991, 0.526, 18.459], [6.711, 5.902, 16.201], [1.8, 5.941, 21.851], [7.05, 6.268, 23.663], [0.066, 0.714, 16.466], [7.049, 4.827, 22.137], [1.8, 3.413, 21.656], [8.83, 4.58, 18.074], [5.302, 3.41, 21.655], [3.548, 10.076, 22.142], [3.496, 4.556, 19.892], [8.799, 8.661, 21.657], [4.762, 6.247, 15.963], [0.05, 6.268, 23.665], [5.298, 0.69, 21.853], [7.049, 1.018, 23.663], [8.648, 5.918, 14.633], [0.082, 5.782, 18.01], [0.547, 5.498, 16.03], [8.798, 2.165, 23.239], [3.55, 3.459, 23.613], [3.547, 7.328, 20.067], [1.801, 7.412, 23.243], [1.8, 0.691, 21.852], [0.048, 1.019, 23.666], [3.551, 6.266, 23.664], [8.826, 9.96, 18.162], [1.452, 3.96, 17.877], [1.761, 9.917, 18.157], [0.049, 10.078, 22.141], [3.55, 4.827, 22.137], [8.805, 8.439, 19.476], [8.245, 2.008, 17.651], [5.31, 3.155, 19.485], [0.651, 9.82, 14.737], [4.834, 6.832, 17.96], [7.104, 4.498, 20.006], [5.534, 4.394, 18.019], [5.3, 7.413, 23.239], [1.799, 2.164, 23.241], [0.048, 8.709, 23.617], [5.255, 8.357, 19.577], [3.581, 9.806, 20.015], [10.083, 8.419, 15.606], [8.799, 0.688, 21.851], [1.744, 8.398, 19.565], [5.298, 8.662, 21.654], [8.801, 3.123, 19.465], [7.016, 9.736, 20.043], [5.3, 5.939, 21.849], [5.388, 4.901, 14.223], [7.047, 8.71, 23.613], [7.216, 8.615, 15.316], [7.049, 3.461, 23.615], [3.353, 1.996, 19.57], [0.046, 3.46, 23.612], [0.049, 4.828, 22.138], [8.8, 7.413, 23.242], [8.8, 5.94, 21.851], [0.067, 1.845, 19.221], [7.099, 5.673, 18.247], [3.028, 1.656, 16.71], [5.352, 1.661, 18.107], [3.3, 4.98, 16.184], [10.121, 4.914, 14.646], [0.075, 4.472, 19.965], [1.959, 3.487, 15.943], [5.271, 0.047, 15.36], [7.123, 1.958, 19.884], [8.587, 7.563, 15.745], [8.757, 1.764, 15.607], [3.477, 6.021, 18.874], [0.649, 8.712, 13.069], [0.627, 4.453, 13.282], [3.776, 0.941, 15.159], [5.454, 2.917, 12.424], [0.044, 9.746, 19.995], [7.152, 4.892, 14.799], [0.05, 0.235, 18.231], [7.436, 3.23, 14.962], [10.447, 7.266, 19.516], [7.032, 7.26, 19.525]]}, "structure_after_r2SCAN": {"cell_angstrom": [10.5, 10.5, 29.0], "elements": "O O O O O O Si O Si Si Si O O O O O Si Si Si O O O O O O Si Si Si O O O Si O O O O Si O O O O Si O O O O Si Si O O Si Si O O Si O O O O O Si Si Si Si O O O Si O O O Si O O Hf O O Hf Hf Hf O O O Hf O O O O Hf O O O Hf O O Hf O O O O Hf O Hf O O Hf O O O O O O Hf Hf Hf O Hf Hf O O O Hf Hf O Hf O O O Hf O Hf O O O O O O O O Hf Hf O O Hf O O O Al O Po O O Al Po Al O O Al O O Al Al O O O", "tags": "010001100100101110101101100111011110100001101111011100001100000110101010222211121121122122122121222111221222211122111111122211121211212121222211111111111111111111111", "positions_angstrom": [[2.609, 7.785, 8.37], [7.914, 4.884, 11.684], [5.663, 5.964, 8.587], [4.306, 8.141, 6.421], [8.296, 1.01, 6.258], [7.501, 7.697, 12.096], [9.347, 0.759, 12.256], [8.242, 5.737, 7.582], [5.286, 4.387, 8.52], [8.433, 3.418, 11.109], [10.488, 8.053, 6.535], [6.395, 3.799, 7.511], [3.01, 4.052, 12.6], [2.153, 3.563, 5.801], [5.096, 3.866, 10.018], [1.451, 9.981, 9.154], [1.602, 4.742, 12.188], [8.825, 5.439, 6.095], [1.309, 8.37, 9.081], [3.838, 4.085, 7.858], [4.952, 1.199, 10.285], [9.79, 3.01, 15.317], [0.274, 1.742, 6.091], [7.195, 2.556, 10.54], [5.722, 9.245, 13.011], [6.728, 1.001, 6.588], [0.624, 3.317, 6.336], [5.625, 8.925, 14.63], [7.884, 6.784, 9.808], [10.056, 0.248, 10.899], [6.477, 1.127, 8.216], [5.787, 0.155, 9.372], [3.712, 2.318, 14.365], [6.61, 9.7, 10.424], [2.394, 10.02, 14.798], [6.797, 8.0, 7.606], [0.544, 3.519, 9.51], [1.538, 8.068, 6.018], [9.853, 0.628, 8.286], [2.889, 5.972, 6.346], [6.051, 10.086, 6.164], [0.7, 7.422, 11.993], [1.088, 2.015, 9.768], [4.785, 4.361, 5.442], [4.515, 7.74, 14.875], [1.34, 4.453, 10.585], [4.286, 3.456, 13.374], [0.364, 0.596, 9.541], [9.567, 6.902, 5.797], [9.472, 3.668, 9.907], [6.951, 9.238, 11.963], [8.273, 6.484, 11.336], [9.976, 4.324, 5.766], [4.895, 9.647, 8.486], [7.15, 6.618, 8.399], [6.222, 2.207, 5.604], [10.142, 0.616, 13.651], [1.222, 7.863, 10.558], [7.487, 4.775, 5.332], [0.604, 3.731, 7.89], [3.409, 4.463, 6.324], [5.507, 8.925, 7.168], [6.265, 3.812, 5.89], [5.609, 2.574, 10.812], [1.793, 6.322, 12.475], [0.049, 7.833, 8.187], [9.049, 2.378, 12.2], [2.859, 7.511, 6.786], [9.822, 6.593, 11.706], [9.984, 9.557, 6.186], [8.009, 10.365, 12.471], [9.77, 0.587, 6.679], [8.429, 2.909, 21.421], [1.436, 8.16, 21.428], [6.679, 9.574, 21.906], [3.179, 0.514, 23.435], [8.467, 6.696, 17.376], [3.27, 0.018, 18.056], [1.302, 2.615, 19.405], [4.931, 1.661, 23.009], [4.927, 9.237, 17.84], [1.62, 6.258, 18.074], [3.184, 8.206, 23.386], [6.62, 0.078, 18.195], [6.377, 5.616, 16.058], [1.432, 5.438, 21.618], [6.682, 5.765, 23.43], [-0.268, 0.398, 16.323], [6.681, 4.324, 21.905], [1.432, 2.911, 21.424], [8.476, 4.167, 17.86], [4.934, 2.907, 21.422], [3.18, 9.573, 21.909], [3.128, 4.087, 19.649], [8.431, 8.158, 21.424], [4.448, 6.007, 15.74], [-0.318, 5.765, 23.432], [4.93, 0.187, 21.62], [6.681, 0.516, 23.431], [8.373, 5.67, 14.511], [-0.259, 5.362, 17.852], [0.231, 5.241, 15.903], [8.43, 1.662, 23.006], [3.182, 2.956, 23.38], [3.207, 6.848, 19.866], [1.433, 6.91, 23.01], [1.431, 0.188, 21.62], [-0.32, 0.516, 23.433], [3.183, 5.763, 23.431], [8.476, 9.544, 17.936], [1.113, 3.56, 17.656], [1.395, 9.487, 17.91], [-0.319, 9.575, 21.909], [3.181, 4.324, 21.904], [8.452, 7.996, 19.238], [7.874, 1.61, 17.399], [4.95, 2.699, 19.258], [0.488, 9.588, 14.734], [4.486, 6.436, 17.758], [6.746, 4.019, 19.783], [5.179, 3.974, 17.82], [4.932, 6.91, 23.006], [1.431, 1.661, 23.008], [-0.32, 8.206, 23.384], [4.895, 7.902, 19.345], [3.204, 9.33, 19.766], [9.898, 8.125, 15.48], [8.431, 0.185, 21.618], [1.409, 7.937, 19.341], [4.929, 8.159, 21.421], [8.434, 2.672, 19.23], [6.646, 9.279, 19.787], [4.932, 5.436, 21.616], [5.133, 4.696, 14.087], [6.679, 8.207, 23.381], [7.042, 8.396, 15.237], [6.681, 2.958, 23.382], [2.971, 1.511, 19.374], [-0.322, 2.958, 23.379], [-0.319, 4.326, 21.906], [8.432, 6.91, 23.009], [8.432, 5.437, 21.618], [-0.299, 1.409, 19.007], [6.749, 5.24, 18.058], [2.727, 1.419, 16.56], [4.976, 1.219, 17.899], [2.994, 4.711, 15.987], [9.846, 4.655, 14.526], [-0.288, 4.003, 19.75], [1.697, 3.181, 15.746], [5.15, -0.148, 15.283], [6.773, 1.486, 19.634], [8.391, 7.296, 15.621], [8.495, 1.498, 15.399], [3.142, 5.566, 18.642], [0.521, 8.632, 12.975], [0.435, 4.258, 13.204], [3.618, 0.7, 15.079], [5.316, 2.75, 12.369], [-0.31, 9.295, 19.752], [6.884, 4.649, 14.668], [-0.312, -0.195, 18.052], [7.19, 2.99, 14.798], [10.102, 6.817, 19.36], [6.679, 6.804, 19.326]]}, "run_times": ["melt and quench of 2 cells with the learned potential PET-MAD, 64 runs (165 atoms): 3,810 to 7,407 s each on 4 vCPUs (AMD EPYC).", "r²SCAN relaxation, 127 runs (165 atoms): 298 to 1,766 s each on 16 vCPUs (AMD EPYC, Intel Xeon).", "HSE06 single point, 4 runs (165 atoms): 636 to 881 s each on 16 vCPUs (AMD EPYC, Intel Xeon)."]}